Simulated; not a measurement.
{"formula": "C13H13Br3O3", "space_group": "P-1", "property": "orbital make-up of the electronic states", "method": {"name": "r²SCAN+rVV10, with Löwdin's projections of the states", "program": "our DFT code", "known_error": "In our tests on 61 crystals, our DFT code and VASP agreed within 0.05 eV on a centre and 1 point on a share nine times in ten, but another choice of orbitals often changes a share by 10 to 60% of itself, and typically moves a centre by 0.1 eV, or by 0.3 for an early metal's d and 0.7 for a metal's p."}, "notes": ["Our DFT code projects the states on free atoms' orbitals, made orthogonal by Löwdin's method, and our own script averages over energy, so counts and shares are approximate.", "A shell's centre is the mean energy of the middle 80% of its filled states, over all its element's atoms, and its marks are the means around their 10% and 90% points. Its count includes its share of the bonds, so a formally empty shell has one too.", "What a shell has below the lowest energy that is counted, as in the 2s bands of N, O and F, is left out, so its count can be short.", "Energies are from the valence-band top, and states are counted down to −12 eV. A shell may have gaps between its marks, so its centre is a mean and needn't be a level. Weight in a distant band can pull a mark far out, and the centre too.", "The shares of the highest filled and the lowest empty state are means over any states that are degenerate with them. Those within 0.3 eV can differ, since a flatter band nearby can outweigh that state.", "The rest of the states lies in shells that aren't named, such as most elements' outer s, or in no orbital, as between the atoms.", "These states are calculated without spin–orbit coupling, which would split Br 4p.", "The remaining notes are on the crystal's structure and ground state.", "In a crystal of molecules, the gap in r²SCAN+rVV10 was typically 35 to 45% narrower than by G₀W₀ in our tests."], "structure": {"cell": {"a": 6.622, "b": 9.395, "c": 12.315, "alpha": 98.76, "beta": 104.48, "gamma": 105.93}, "sites": [["C", "2i", 0.0197, 0.1978, 0.2184], ["C", "2i", 0.0297, 0.5958, 0.3203], ["C", "2i", 0.064, 0.3038, 0.336], ["C", "2i", 0.0465, 0.5966, 0.2142], ["C", "2i", 0.1083, 0.2999, 0.1442], ["C", "2i", 0.1723, 0.2253, 0.0461], ["C", "2i", 0.2459, 0.5954, 0.3964], ["C", "2i", 0.2286, 0.1647, 0.6122], ["C", "2i", 0.2682, 0.4372, 0.3535], ["C", "2i", 0.2743, 0.5952, 0.2179], ["C", "2i", 0.2942, 0.4377, 0.2313], ["C", "2i", 0.3546, 0.0599, 0.5846], ["C", "2i", 0.4082, 0.6938, 0.3433], ["H", "2i", 0.0289, 0.6607, 0.8931], ["H", "2i", 0.0803, 0.4093, 0.8628], ["H", "2i", 0.0322, 0.1322, -0.0143], ["H", "2i", 0.1148, 0.4114, 0.6523], ["H", "2i", 0.0737, 0.1457, 0.5461], ["H", "2i", 0.2017, 0.1649, 0.6963], ["H", "2i", 0.2293, 0.3091, -0.0012], ["H", "2i", 0.2784, 0.6319, 0.4891], ["H", "2i", 0.3061, 0.1811, 0.0783], ["H", "2i", 0.32, 0.9584, 0.6186], ["H", "2i", 0.3306, 0.0281, 0.4921], ["H", "2i", 0.4088, 0.4206, 0.4123], ["H", "2i", 0.4568, 0.4344, 0.2294], ["O", "2i", 0.0467, 0.7153, 0.6002], ["O", "2i", 0.3775, 0.3105, 0.6148], ["O", "2i", 0.4201, 0.8466, 0.3559], ["Br", "2i", 0.1966, 0.0642, 0.2616], ["Br", "2i", 0.288, 0.9243, 0.8518], ["Br", "2i", 0.3782, 0.6649, 0.0948]], "relaxed_in": "r²SCAN+rVV10", "starting_structure": "a measured one from the Crystallography Open Database"}, "values": {"filled_shells": {"C 2p": {"electrons_per_atom": 2.7, "centre_eV": -4.82, "lower_mark_eV": -8.7, "upper_mark_eV": -1.4}, "H 1s": {"electrons_per_atom": 0.7, "centre_eV": -5.16, "lower_mark_eV": -9.7, "upper_mark_eV": -2.1}, "O 2p": {"electrons_per_atom": 4.5, "centre_eV": -3.82, "lower_mark_eV": -8.4, "upper_mark_eV": -0.5}, "Br 4p": {"electrons_per_atom": 5.0, "centre_eV": -1.93, "lower_mark_eV": -5.2, "upper_mark_eV": -0.8}}, "shares_within_0.3_eV_of_the_valence_band_top_percent": {"O 2p": 41, "C 2p": 36, "Br 4p": 15, "H 1s": 5, "the rest": 3}, "shares_within_0.3_eV_of_the_conduction_band_bottom_percent": {"C 2p": 46, "O 2p": 22, "Br 4p": 20, "H 1s": 5, "the rest": 8}, "shares_of_the_highest_filled_state_percent": {"O 2p": 43, "C 2p": 36, "Br 4p": 12, "H 1s": 5, "the rest": 3}, "shares_of_the_lowest_empty_state_percent": {"C 2p": 46, "O 2p": 22, "Br 4p": 18, "H 1s": 6, "the rest": 8}}, "ground_state": {"method": "r²SCAN+rVV10", "program": "our DFT code", "energy_above_hull_meV_per_atom": 275, "magnetic_order": "none"}, "run_times": {"this_property": ["Our DFT code, r²SCAN+rVV10 single point with density of states (64 atoms, 36 k-points, 315-point k-mesh for the density of states): 5.8 min on 16 vCPUs (AMD EPYC)."]}}